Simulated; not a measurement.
{"formula": "Sc2ZrZn6", "space_group": "P6/mmm", "property": "orbital make-up of the electronic states", "method": {"name": "r²SCAN, with Löwdin's projections of the states", "program": "our DFT code", "known_error": "In our tests on 61 crystals, our DFT code and VASP agreed within 0.05 eV on a centre and 1 point on a share nine times in ten, but another choice of orbitals often changes a share by 10 to 60% of itself, and typically moves a centre by 0.1 eV, or by 0.3 for an early metal's d and 0.7 for a metal's p."}, "notes": ["Our DFT code projects the states on free atoms' orbitals, made orthogonal by Löwdin's method, and our own script averages over energy, so counts and shares are approximate.", "A shell's centre is the mean energy of the middle 80% of its filled states, over all its element's atoms, and its marks are the means around their 10% and 90% points. Its count includes its share of the bonds, so a formally empty shell has one too.", "In our tests against measurement (in arXiv:1505.05245 and arXiv:2007.11150), r²SCAN put the d states of Zn and Cd 1.6 to 3.2 eV too high.", "Energies are from the Fermi level, and states are counted down to −17 eV. A shell may have gaps between its marks, so its centre is a mean and needn't be a level. Weight in a distant band can pull a mark far out, and the centre too.", "Densities of states are of both spins, and are converged to about 5%, except beside narrow peaks and in dips. Those at the Fermi level are averaged over about 0.1 eV, so beside a steep edge they take in its tail.", "The rest of the states lies in shells that aren't named, such as most elements' outer s, or in no orbital, as between the atoms. Most metals' empty p shells aren't projected on, so their neighbours' counts and shares take in part of that weight.", "The d shell of Sc is wide enough to take in part of the neighbours' states, so its weight in the filled states and at the Fermi level can be too high."], "caution": "The crystal's structure or ground state is in some doubt; see the notes after the results.", "structure": {"cell": {"a": 7.459, "c": 3.188}, "sites": [["Sc", "2c", "1/3", "2/3", 0], ["Zr", "1a", 0, 0, 0], ["Zn", "6k", 0.3336, 0, 0.5]], "relaxed_in": "r²SCAN", "starting_structure": "a calculated one from the Alexandria database"}, "values": {"filled_shells": {"Sc 3d": {"electrons_per_atom": 2.2, "centre_eV": -1.66, "lower_mark_eV": -5.4, "upper_mark_eV": -0.2}, "Zr 4d": {"electrons_per_atom": 3.7, "centre_eV": -1.78, "lower_mark_eV": -5.5, "upper_mark_eV": -0.3}, "Zn 3d": {"electrons_per_atom": 9.9, "centre_eV": -7.31, "lower_mark_eV": -7.8, "upper_mark_eV": -6.8}}, "states_at_the_fermi_level_per_eV_per_atom": 0.54, "mean_states_per_eV_per_atom_in_ranges_from_the_fermi_level": {"−1.5 to 0 eV": 0.61, "−0.3 to 0 eV": 0.5, "0 to 0.3 eV": 0.64, "0 to 1.5 eV": 0.48}, "shares_at_the_fermi_level_percent": {"Sc 3d": 45, "Zr 4d": 24, "Zn 3d": 2, "the rest": 29}, "states_at_the_fermi_level_per_eV_per_atom_of_its_element": {"Sc 3d": 1.11, "Zr 4d": 1.2, "Zn 3d": 0.016}}, "ground_state": {"method": "r²SCAN", "program": "our DFT code", "energy_above_hull_meV_per_atom": 9, "magnetic_order": "ferromagnetic"}, "notes_on_the_results": {"notes": ["Within 1.5 eV of the Fermi level the density of states, per eV and atom and averaged over about 0.1 eV, is highest (0.83) at −0.70 eV. It stays above half of that from −1.63 to +0.83 eV, which reaches beyond those 1.5 eV. Within 1.5 eV of the Fermi level it is lowest (0.33) at +1.25 eV.", "The remaining notes are on the crystal's structure and ground state.", "DFT often gives a metal weak moments that the real one lacks, so this one's may not be real."]}, "run_times": {"this_property": ["Our DFT code, r²SCAN single point with density of states (9 atoms, 396 k-points, 2,100-point k-mesh for the density of states, spin-polarised): 34 s on 16 vCPUs (AMD EPYC)."]}}